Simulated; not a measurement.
{"formula": "KLiYCl5", "space_group": "C2/c", "property": "electric field gradients and quadrupole couplings", "method": {"name": "r²SCAN+rVV10", "program": "dft", "known_error": "In our tests on 74 crystals, 83 quadrupole couplings of various elements lay typically 10% from the measured ones, and within 25% four times in five, though small ones can be far off."}, "notes": ["The gradients are for atoms at rest. Vzz is the tensor's principal value of largest size. A coupling is the size of eQVzz/h, for the isotope's tabulated quadrupole moment Q (Stone, IAEA, INDC(NDS)-0833, 2021). A site's number counts its element's sites in the structure's order.", "The remaining notes are on the crystal's structure and ground state.", "The gap of a halide in r²SCAN+rVV10 is typically 25 to 35% too narrow, by our tests."], "values": {"sites": {"K": {"Vzz_1e21_V_per_m2": 2.2, "asymmetry": 0.48, "isotope": "39K", "quadrupole_coupling_size_MHz": 3.21, "highest_NQR_line_MHz": 1.66}, "Li": {"Vzz_1e21_V_per_m2": 0.033, "asymmetry": 0.66, "isotope": "7Li", "quadrupole_coupling_size_MHz": 0.032, "highest_NQR_line_MHz": 0.017}, "Y": {"Vzz_1e21_V_per_m2": 3.39, "asymmetry": 0.35}, "Cl1": {"Vzz_1e21_V_per_m2": 5.14, "asymmetry": 0.75, "Vzz_axis": "along c", "isotope": "35Cl", "quadrupole_coupling_size_MHz": 10.2, "highest_NQR_line_MHz": 5.54}, "Cl2": {"Vzz_1e21_V_per_m2": 3.82, "asymmetry": 0.09, "Vzz_axis": "at 43° to its shortest bond (to Li)", "isotope": "35Cl", "quadrupole_coupling_size_MHz": 7.55, "highest_NQR_line_MHz": 3.78}, "Cl3": {"Vzz_1e21_V_per_m2": 3.99, "asymmetry": 0.34, "Vzz_axis": "at 34° to its shortest bond (to Li)", "isotope": "35Cl", "quadrupole_coupling_size_MHz": 7.88, "highest_NQR_line_MHz": 4.02}}}, "structure": {"cell": {"a": 8.474, "b": 11.75, "c": 9.637, "beta": 111.37}, "sites": [["K", "4e", 0, 0.3573, 0.25], ["Li", "4e", 0, 0.687, 0.25], ["Y", "4a", 0, 0, 0], ["Cl", "4e", 0, 0.0918, 0.25], ["Cl", "8f", 0.1201, 0.198, 0.6177], ["Cl", "8f", 0.1863, 0.4313, 0.9414]], "relaxed_in": "r²SCAN+rVV10", "starting_structure": "a calculated one from the Alexandria database"}, "ground_state": {"method": "r²SCAN+rVV10", "program": "dft", "energy_above_hull_meV_per_atom": 38, "magnetic_order": "none"}, "notes_on_the_results": {"notes": ["By Löwdin's projections, Cl1's p orbital along the axis of Vzz holds 1.76 electrons, and the two across it 1.87 each on average; Cl2's p orbital along the axis of Vzz holds 1.82 electrons, and the two across it 1.90 each on average; Cl3's p orbital along the axis of Vzz holds 1.82 electrons, and the two across it 1.90 each on average. These counts move charge from anions to cations, so they compare only between sites with like neighbours, and to about 0.03 electron. In our tests an imbalance of under 0.2 electron followed the gradient poorly."]}, "run_times": {"this_property": ["r²SCAN+rVV10 single point with electric field gradients (16 atoms, 100 k-points): 15 s on 16 vCPUs (AMD EPYC).", "r²SCAN+rVV10 single point (16 atoms, 100 k-points): 14 s on 16 vCPUs (Intel Xeon).", "Together these used 7.7 vCPU-minutes."]}}